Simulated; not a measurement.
{"material": "A free film of polar orthorhombic (Pca2₁) HfO2 with (100) faces, 6 layers of cations thick, in a 1×2 cell, at its crystal's own lattice, bare, doped with 1 × (2 Lu for Hf and 1 O vacancy) in the cell", "series": ["A free film of polar orthorhombic (Pca2₁) HfO2 with (100) faces, 6 layers of cations thick, in a 1×2 cell, at its crystal's own lattice, bare, doped with 1 × (a dopant's neutral group) in the cell. What changes is the dopant.", "A free film of HfO2, 6 layers of cations thick, with 4 in each, at its crystal's own lattice, doped with 1 × (2 Lu for Hf and 1 O vacancy) in the cell. What changes is the phase and its face.", "A free film of a compound in the phase polar orthorhombic (Pca2₁) with (100) faces, 6 layers of cations thick, in a 1×2 cell, at its crystal's own lattice, bare, doped with 1 × (2 Lu for the host's cation and 1 O vacancy) in the cell. What changes is the compound."], "method": "Plane-wave PAW DFT in VASP 6.6.1, with static nuclei and a 600 eV cutoff, on a neutral periodic film of Hf22Lu2O47 with 14 Å of vacuum and a dipole correction. It was cut from the crystal's r²SCAN+rVV10 structure (indexed on a cell of 5.225, 5.015 and 5.038 Å at 90.0°, 90.0° and 90.0°), with a face of 5.015 × 10.076 Å at 90.0°. The 4f shell of Lu is held in the core. Energies are on a 2×1 k-mesh that is shifted off Γ. Levels are on a 2×1 one with Γ, which can miss a band's edge, and so are HSE06's energies, as differences from r²SCAN+rVV10's. One-shot HSE06 is HSE06's energy and levels on r²SCAN+rVV10's orbitals, without self-consistency. There is no vibrational energy, substrate or electrode. The cell has 24 cation sites, 4 in each layer, so the dopants aren't dilute. At each depth the learned potential PET-MAD, with an electrostatic term of ours, searched their sites and surroundings, from the undoped film's r²SCAN+rVV10 structure. The dopants stay in the named layers of cations, or for an anion beside them, and anything that only balances their charge may lie about a layer further. The middle is only 2 layers under a face's, so it isn't the bulk. It is both central layers, which dopants may share, so the sign of the vacuum's step there can depend on which the search took. r²SCAN+rVV10 relaxed the lowest few, with every atom free and steps from PET-MAD, and the other functionals' values are single points on the lowest that keeps the phase, or failing that the lowest. For the solution energy the undoped film takes up 2 cations of bixbyite Lu2O3 and gives off 2 cations of monoclinic HfO2. By our own mark, a doped film keeps its phase if the bonds of the half of its cations that lie furthest from the dopants are, as vectors, within 0.16 Å of the undoped film's on average.", "known_errors": ["r²SCAN+rVV10's segregation energies, against 4 estimated from annealed surfaces (Y in ZrO2 and Al2O3, Ca in MgO and Mg in Al2O3): 143% off on average (our mark is 50%), and 3 are too large in size; 4 of 4 have the right sign. This missed our marks. Their trends across dopants, and the solution energies, are unchecked.", "The crystals' ionisation energies in HSE06, one-shot or self-consistent, against 9 from photoemission on oxides and GaN: 7% off on average (our mark is 10%), and 3 are too large in size; the changes between them are 71% off (mark 50%), and 24 of 27 go the right way. This missed our marks.", "A search with twice the effort, from another seed, found a lower form, by over 0.05 eV a cell, in 3 of 35 of the dopants' depths that keep their phase. The largest gain was 1.05 eV a cell, or 70% of their mean solution energy.", "In PBEsol, Quantum ESPRESSO's energies for each area differ from VASP's by 1.1% on average, in 82 of our bare films.", "On average over the 348 of our bare HfO2 films that had both, one-shot HSE06 differs from self-consistent HSE06 by 0.3% in the energy for each area, +0.05 eV (+0.6%) in the ionisation energy and +0.13 eV (+2.5%) in the gap.", "Another code, our DFT code, with its own PAW files, puts the polar, antipolar and tetragonal crystals' r²SCAN+rVV10 energies over the monoclinic's within 2.1 meV per cation of VASP's, and within 3.5%.", "A dopant's own empty level may be further off. One-shot gaps are wider than self-consistent ones by 10% in TiO2, 32% in CeO2, and within 5% of them in our other compounds that had both.", "A doped film often has several nearly tied forms, and which is lowest can change the vacuum's step by 1 eV, or as much as its whole size."], "doubts": ["Some of these results are doubtful; see the notes after them."], "thickness_at_the_crystal's_density_nm": 1.57, "segregation_energy_eV_per_Lu": {"about": "The film's energy with the dopants there, over that with them in its middle.", "in the top layer": {"r²SCAN+rVV10": -0.465, "r²SCAN": -0.405, "PBEsol": -0.4, "LDA": -0.496, "one-shot HSE06": -0.378, "methods_agree_on_the_sign": "yes"}, "in the second layer": {"r²SCAN+rVV10": -0.408, "r²SCAN": -0.422, "PBEsol": -0.446, "LDA": -0.411, "one-shot HSE06": -0.477, "methods_agree_on_the_sign": "yes"}}, "about_the_edges": "Against the vacuum beside each face. The film's own edges are its last filled and first empty levels, wherever in the film they lie.", "the_undoped_film's_own_edges_eV": {"r²SCAN+rVV10": {"top": {"ionisation_energy": 7.66, "electron_affinity": 3.38}, "bottom": {"ionisation_energy": 7.66, "electron_affinity": 3.38}, "gap": 4.29}, "one-shot HSE06": {"top": {"ionisation_energy": 8.44, "electron_affinity": 2.91}, "bottom": {"ionisation_energy": 8.43, "electron_affinity": 2.9}, "gap": 5.53}}, "about_the_sites": "Coordinations are Hoppe's effective ones, with their weighted bond lengths, and charges are Bader's. A vacancy's place is the undoped film's O site that is left over when the others are paired with the doped film's anions. Those often move so that two or more sites share the vacancy, and another of them, a few Å away, could then as well have been given.", "with_the_dopants": {"in the top layer": {"search": "PET-MAD relaxed 807 starts, of which 51 left the phase, and r²SCAN+rVV10 relaxed 3. Of PET-MAD's starts, 11 came from the forms that like dopants or hosts take. The others ended -0.34 (out of the phase) and +0.30 eV from this one.", "r²SCAN+rVV10_change_in_the_bonds_far_from_them_A": 0.01, "that_change_in_each_layer_from_the_top_A": [0.5, 0.14, 0.04, 0.01, 0.01, 0.0], "solution_energy_eV_per_Lu": {"r²SCAN+rVV10": 0.179, "r²SCAN": 0.229, "PBEsol": 0.149, "LDA": 0.005, "one-shot HSE06": 0.229, "methods_agree_on_the_sign": "too close to tell"}, "change_from_the_undoped_film_in_the_top's_vacuum_over_the_bottom's_eV": {"r²SCAN+rVV10": -0.71, "r²SCAN": -0.71, "PBEsol": -0.69, "LDA": -0.68}, "the_film's_own_edges_eV": {"r²SCAN+rVV10": {"top": {"ionisation_energy": 6.97, "electron_affinity": 3.12}, "bottom": {"ionisation_energy": 7.67, "electron_affinity": 3.82}, "gap": 3.85}, "one-shot HSE06": {"top": {"ionisation_energy": 7.74, "electron_affinity": 2.8}, "bottom": {"ionisation_energy": 8.45, "electron_affinity": 3.5}, "gap": 4.95}}, "r²SCAN+rVV10_sites": [{"what": "Lu", "depth_under_the_top_layer_A": 0.07, "coordination": 4.2, "bond_A": 2.082, "bader_charge_e": 2.06}, {"what": "Lu", "depth_under_the_top_layer_A": 0.02, "distances_to_those_before_A": [3.74], "coordination": 4.1, "bond_A": 2.077, "bader_charge_e": 2.06}, {"what": "O vacancy", "depth_under_the_top_layer_A": -1.12, "distances_to_those_before_A": [2.3, 2.61]}]}, "in the second layer": {"search": "PET-MAD relaxed 808 starts, of which 92 left the phase, and r²SCAN+rVV10 relaxed 5. Of PET-MAD's starts, 12 came from the forms that like dopants or hosts take. The others ended +0.47, +0.54 (out of the phase), +0.69 and +0.73 eV from this one.", "r²SCAN+rVV10_change_in_the_bonds_far_from_them_A": 0.02, "that_change_in_each_layer_from_the_top_A": [0.98, 0.5, 0.08, 0.03, 0.02, 0.01], "solution_energy_eV_per_Lu": {"r²SCAN+rVV10": 0.237, "r²SCAN": 0.212, "PBEsol": 0.104, "LDA": 0.09, "one-shot HSE06": 0.13, "methods_agree_on_the_sign": "yes"}, "change_from_the_undoped_film_in_the_top's_vacuum_over_the_bottom's_eV": {"r²SCAN+rVV10": -0.1, "r²SCAN": -0.09, "PBEsol": -0.09, "LDA": -0.08}, "the_film's_own_edges_eV": {"r²SCAN+rVV10": {"top": {"ionisation_energy": 7.58, "electron_affinity": 3.32}, "bottom": {"ionisation_energy": 7.67, "electron_affinity": 3.41}, "gap": 4.26}, "one-shot HSE06": {"top": {"ionisation_energy": 8.35, "electron_affinity": 2.88}, "bottom": {"ionisation_energy": 8.44, "electron_affinity": 2.98}, "gap": 5.47}}, "r²SCAN+rVV10_sites": [{"what": "Lu", "depth_under_the_top_layer_A": 2.32, "coordination": 6.4, "bond_A": 2.242, "bader_charge_e": 2.17}, {"what": "Lu", "depth_under_the_top_layer_A": 2.56, "distances_to_those_before_A": [4.77], "coordination": 5.1, "bond_A": 2.19, "bader_charge_e": 2.11}, {"what": "O vacancy", "depth_under_the_top_layer_A": 1.06, "distances_to_those_before_A": [4.18, 2.43]}]}, "in the middle": {"search": "PET-MAD relaxed 883 starts, of which 334 left the phase, and r²SCAN+rVV10 relaxed 4. Of PET-MAD's starts, 14 came from the forms that like dopants or hosts take. The others ended -0.17 (out of the phase), +0.00 and +0.07 eV from this one.", "r²SCAN+rVV10_change_in_the_bonds_far_from_them_A": 0.12, "that_change_in_each_layer_from_the_top_A": [0.35, 0.4, 0.34, 0.1, 0.03, 0.01], "solution_energy_eV_per_Lu": {"r²SCAN+rVV10": 0.645, "r²SCAN": 0.634, "PBEsol": 0.55, "LDA": 0.501, "one-shot HSE06": 0.607, "methods_agree_on_the_sign": "yes"}, "change_from_the_undoped_film_in_the_top's_vacuum_over_the_bottom's_eV": {"r²SCAN+rVV10": -0.37, "r²SCAN": -0.37, "PBEsol": -0.34, "LDA": -0.33}, "the_film's_own_edges_eV": {"r²SCAN+rVV10": {"top": {"ionisation_energy": 7.3, "electron_affinity": 3.41}, "bottom": {"ionisation_energy": 7.67, "electron_affinity": 3.78}, "gap": 3.89}, "one-shot HSE06": {"top": {"ionisation_energy": 8.08, "electron_affinity": 2.95}, "bottom": {"ionisation_energy": 8.45, "electron_affinity": 3.32}, "gap": 5.12}}, "r²SCAN+rVV10_sites": [{"what": "Lu", "depth_under_the_top_layer_A": 5.44, "coordination": 5.6, "bond_A": 2.159, "bader_charge_e": 2.08}, {"what": "Lu", "depth_under_the_top_layer_A": 5.34, "distances_to_those_before_A": [3.7], "coordination": 6.1, "bond_A": 2.181, "bader_charge_e": 2.11}, {"what": "O vacancy", "depth_under_the_top_layer_A": 4.12, "distances_to_those_before_A": [2.16, 2.41]}]}}, "r²SCAN+rVV10_structure_with_the_dopants_in_the_top_layer": {"cell_A": [[5.015, 0.0, 0.0], [0.0, 10.076, 0.0], [0.0, 0.0, 29.2]], "fractional_positions": {"O": "0.4718 0.0058 0.7608; 0.9451 0.7885 0.7608; 0.0829 0.2749 0.7570; 0.9034 0.5415 0.7030; 0.9337 0.0447 0.6986; 0.4932 0.7609 0.6853; 0.4814 0.2465 0.6838; 0.4415 0.5022 0.6774; 0.4651 0.0036 0.6700; 0.9830 0.7802 0.6662; 0.9643 0.2852 0.6611; 0.0553 0.5467 0.6113; 0.0603 0.0423 0.6087; 0.5427 0.7476 0.5951; 0.5365 0.2495 0.5935; 0.5337 0.4980 0.5868; 0.5344 0.9987 0.5832; 0.0622 0.2975 0.5702; 0.0643 0.7972 0.5702; 0.9309 0.5492 0.5209; 0.9332 0.0474 0.5195; 0.4587 0.7462 0.5050; 0.4616 0.2470 0.5041; 0.4607 0.4964 0.4962; 0.4631 0.9964 0.4946; 0.9325 0.2979 0.4803; 0.9311 0.7973 0.4799; 0.0600 0.5467 0.4307; 0.0600 0.0462 0.4299; 0.5320 0.7466 0.4158; 0.5322 0.2470 0.4153; 0.5288 0.4960 0.4042; 0.5284 0.9960 0.4035; 0.0581 0.2941 0.3908; 0.0583 0.7940 0.3905; 0.9451 0.5376 0.3392; 0.9461 0.0370 0.3387; 0.4709 0.7453 0.3278; 0.4718 0.2454 0.3276; 0.4752 0.4938 0.3096; 0.4761 0.9938 0.3090; 0.9524 0.2792 0.3013; 0.9513 0.7794 0.3010; 0.0014 0.5084 0.2460; 0.0020 0.0087 0.2456; 0.4898 0.7408 0.2393; 0.4909 0.2417 0.2392", "Hf": "0.2552 0.1292 0.7243; 0.7141 0.8953 0.7227; 0.7219 0.6191 0.6439; 0.7339 0.1236 0.6374; 0.2743 0.3763 0.6305; 0.2723 0.8720 0.6281; 0.2610 0.6210 0.5518; 0.2609 0.1228 0.5498; 0.7328 0.3723 0.5396; 0.7331 0.8706 0.5389; 0.7297 0.6216 0.4610; 0.7314 0.1220 0.4603; 0.2637 0.3711 0.4497; 0.2627 0.8709 0.4495; 0.2583 0.6225 0.3705; 0.2581 0.1227 0.3701; 0.7338 0.3707 0.3597; 0.7342 0.8707 0.3595; 0.7370 0.6251 0.2774; 0.7379 0.1252 0.2772; 0.2545 0.3683 0.2713; 0.2539 0.8683 0.2712", "Lu": "0.1840 0.6700 0.7213; 0.7744 0.3594 0.7195"}}, "notes_on_the_results": {"doubts": ["The film with the dopants in the top layer is only metastable. Another, in which the bonds far from them change by 0.38 Å, lies 0.34 eV a cell lower in r²SCAN+rVV10. No barrier towards the lower film was calculated, so this one may only rest on a shoulder on the way there.", "PET-MAD hasn't shown that the film with the dopants in the second layer returns to its phase with the host's own atoms put back, so its values may include a lasting rearrangement of the host.", "The film with the dopants in the middle is only metastable. Another, in which the bonds far from them change by 0.33 Å, lies 0.17 eV a cell lower in r²SCAN+rVV10. No barrier towards the lower film was calculated, so this one may only rest on a shoulder on the way there.", "With the dopants in the middle, the bonds of a face's layer change by 0.35 Å, though the film passes our mark, so the values that count from it include that rearrangement.", "The undoped film may have such a lower form too, whether or not its own record has found one, so this doesn't show that the dopants cause it."]}, "run_times": ["a crystal's r²SCAN+rVV10 relaxation in VASP, with steps from PET-MAD (12 atoms): 430 s on 8 vCPUs (AMD EPYC).", "a search of the faces with the learned potential PET-MAD, 4 runs (36 to 72 atoms): 100 to 260 s each on 16 vCPUs (AMD EPYC, Intel Xeon).", "a film's r²SCAN+rVV10 relaxation in VASP, with steps from PET-MAD, 18 runs (36 to 72 atoms): 788 to 2,370 s each on 16 vCPUs (AMD EPYC, Intel Xeon).", "a search of the dopants' sites with the learned potential PET-MAD, 12 runs (71 atoms): 221 to 700 s each on 32 vCPUs (AMD EPYC, Intel Xeon).", "a search of the dopants' sites with the learned potential PET-MAD, 8 runs (71 atoms): 19 to 129 s each on 8 vCPUs (AMD EPYC, Intel Xeon).", "a film's single points in VASP, in r²SCAN+rVV10, r²SCAN, PBEsol and the LDA, with Bader's charges by critic2, 4 runs (71 to 72 atoms): 1,586 to 2,285 s each on 16 vCPUs (AMD EPYC, Intel Xeon).", "a film's one-shot HSE06 single point in VASP, after one in r²SCAN+rVV10, 4 runs (71 to 72 atoms): 860 to 1,416 s each on 16 vCPUs (AMD EPYC).", "a crystal's single points in VASP, in r²SCAN+rVV10, r²SCAN, PBEsol and the LDA, with Bader's charges by critic2 (24 atoms): 468 s on 8 vCPUs (AMD EPYC).", "a crystal's one-shot HSE06 single point in VASP, after one in r²SCAN+rVV10, 2 runs (12 to 24 atoms): 135 to 284 s each on 8 vCPUs (AMD EPYC).", "a crystal's r²SCAN+rVV10 relaxation in VASP, with steps from PET-MAD (40 atoms): 1,282 s on 32 vCPUs (Intel Xeon).", "a crystal's single points in VASP, in r²SCAN+rVV10, r²SCAN, PBEsol and the LDA, with Bader's charges by critic2 (40 atoms): 1,402 s on 32 vCPUs (Intel Xeon).", "a crystal's one-shot HSE06 single point in VASP, after one in r²SCAN+rVV10 (40 atoms): 975 s on 16 vCPUs (AMD EPYC).", "a crystal's r²SCAN+rVV10 relaxation in VASP, with steps from PET-MAD (12 atoms): 473 s on 16 vCPUs (AMD EPYC).", "a crystal's single points in VASP, in r²SCAN+rVV10, r²SCAN, PBEsol and the LDA, with Bader's charges by critic2 (12 atoms): 176 s on 16 vCPUs (AMD EPYC)."]}